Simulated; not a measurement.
{"formula": "Ag2CdGeO4", "space_group": "I-4", "property": "Seebeck coefficient against doping and temperature", "of": {"carriers": "electrons"}, "method": {"name": "Boltzmann equation at a constant relaxation time, on r²SCAN's bands with spin–orbit coupling", "program": "The DFT code and BoltzTraP2 26.3.1", "known_error": "In our tests on six undoped semimetals at 300 K, it had the wrong sign in four, and missed the measured coefficients by 9 to 177 μV/K. In later tests with the DFT code on ScAs and WSi₂, whose bands overlap by over 1 eV, it had the right signs, and missed their small coefficients by up to 7 μV/K. Our only test on a doped crystal whose bands overlap by over 0.1 eV in r²SCAN was Cu₃SbSe₄, which is really a semiconductor, and there it missed measured coefficients by up to 340 μV/K."}, "notes": ["BoltzTraP2 interpolated the bands from 138 k-points that symmetry leaves distinct, and misses further points near the edges by about 1 meV.", "Each mass is that of one parabolic band with as many electrons and the same conductivity or Seebeck coefficient. Those are of the electrons alone, and count the undoped crystal's own among them.", "The values without an axis are for grains of all orientations side by side.", "While one sign of carrier conducts, the coefficient depends on how the relaxation time changes with energy, and not on its length. The second set of values has scattering in proportion to the density of states, which in doped crystals missed measurements by more, nearly always falling short, and sometimes had the wrong sign. Among undoped semimetals it had the measured sign in CoSi, NbP, NbAs, TaAs and ScAs, but on r²SCAN's bands not in Fe₂VAl.", "Doping only moves the Fermi level in the static crystal's bands, which is crude at 10²¹ per cm³. Phonon drag and polarons are left out, and whether the crystal can be so doped or so heated isn't calculated.", "The remaining notes are on the crystal's structure and ground state.", "r²SCAN puts Cu's and Ag's filled d levels too high, so such a compound's gap is typically 0.8 to 1.5 eV too narrow, and can close."], "caution": "Some of these results are doubtful; see the notes after them.", "structure": {"cell": {"a": 5.94, "c": 6.317}, "sites": [["Ag", "2a", 0, 0, 0], ["Ag", "2c", 0, 0.5, 0.25], ["Cd", "2b", 0, 0, 0.5], ["Ge", "2d", 0, 0.5, 0.75], ["O", "8g", 0.1602, 0.3208, 0.5863]], "relaxed_in": "r²SCAN", "starting_structure": "a calculated one from the Alexandria database"}, "values": {"net_doping_per_cm3": [1e+18, 1e+19, 1e+20, 1e+21], "seebeck_coefficient_microvolt_per_K": {"300 K": [-20, -28, -40, null], "600 K": [-41, -46, -66, null], "900 K": [-58, -60, -75, null]}, "seebeck_coefficient_with_scattering_by_density_of_states_microvolt_per_K": {"300 K": [-99, -90, -22, null], "600 K": [-87, -83, -46, null], "900 K": [-82, -80, -59, null]}, "seebeck_coefficient_by_axis_microvolt_per_K": {"a": {"300 K": [-6, -16, -40, null], "600 K": [-25, -32, -64, null], "900 K": [-44, -47, -70, null]}, "c": {"300 K": [-57, -58, -39, null], "600 K": [-82, -82, -71, null], "900 K": [-93, -93, -87, null]}}, "conductivity_over_relaxation_time_1e18_per_ohm_m_s": {"300 K": [3.6, 3.7, 8.7, null], "600 K": [5.8, 6.0, 9.3, null], "900 K": [8.7, 8.9, 11, null]}, "conductivity_over_relaxation_time_by_axis_1e18_per_ohm_m_s": {"a": {"300 K": [4.0, 4.0, 9.0, null], "600 K": [6.3, 6.5, 9.7, null], "900 K": [9.4, 9.5, 12, null]}, "c": {"300 K": [3.0, 3.2, 8.1, null], "600 K": [4.9, 5.1, 8.6, null], "900 K": [7.4, 7.5, 10, null]}}, "undoped_seebeck_coefficient_microvolt_per_K": {"300 K": -19, "600 K": -40, "900 K": -57}, "undoped_seebeck_coefficient_with_scattering_by_density_of_states_microvolt_per_K": {"300 K": -100, "600 K": -87, "900 K": -82}, "undoped_seebeck_coefficient_by_axis_microvolt_per_K": {"a": {"300 K": -5, "600 K": -25, "900 K": -43}, "c": {"300 K": -57, "600 K": -82, "900 K": -93}}, "undoped_conductivity_over_relaxation_time_1e18_per_ohm_m_s": {"300 K": 3.6, "600 K": 5.8, "900 K": 8.7}, "undoped_conductivity_over_relaxation_time_by_axis_1e18_per_ohm_m_s": {"a": {"300 K": 4.0, "600 K": 6.3, "900 K": 9.4}, "c": {"300 K": 3.0, "600 K": 4.8, "900 K": 7.3}}, "undoped_carriers_of_each_sign_per_cm3": {"300 K": 3.1e+19, "600 K": 5.4e+19, "900 K": 8.8e+19}, "fermi_level_above_the_conduction_band_bottom_eV": {"300 K": [0.12, 0.13, 0.27, null], "600 K": [0.17, 0.17, 0.27, null], "900 K": [0.22, 0.22, 0.29, null]}, "conductivity_mass_in_electron_masses": {"300 K": [0.3, 0.3, 0.32, null], "600 K": [0.31, 0.31, 0.33, null], "900 K": [0.33, 0.33, 0.35, null]}, "seebeck_mass_in_electron_masses": {"300 K": [0.28, 0.28, 0.29, null], "600 K": [0.28, 0.28, 0.29, null], "900 K": [0.29, 0.29, 0.3, null]}, "highest_power_factor_over_relaxation_time_1e10_W_per_m_K2_s": {"300 K": 1.4, "600 K": 4.4, "900 K": 8.3}, "doping_at_that_power_factor_per_cm3": {"300 K": 8e+19, "600 K": 1e+20, "900 K": 2e+20}, "seebeck_coefficient_at_that_power_factor_microvolt_per_K": {"300 K": -45, "600 K": -60, "900 K": -67}, "overlap_of_these_bands_eV": 0.12}, "ground_state": {"method": "r²SCAN", "program": "dft", "energy_above_hull_meV_per_atom": 72, "magnetic_order": "none"}, "notes_on_the_results": {"notes": ["The undoped crystal's own electrons and holes change the coefficient by 10 μV/K or more up to 10¹⁹ per cm³ at 300 K, up to 10²⁰ at 600 K and up to 10²⁰ at 900 K, and the second set's often at heavier doping and lower temperature too. Those values hang on the overlap, and on giving electrons and holes the same relaxation time. r²SCAN can close a real gap. HSE06 gives these bands a gap of 0.83 eV.", "The bands have an overlap of 0.12 eV, against an overlap of 0.11 eV without spin–orbit coupling. A narrow gap or an overlap can change much with the method, and these results with it.", "Within 0.3 eV of their bottom, the conduction bands have minima at Γ (one valley).", "If the real crystal has a gap, even HSE06 may leave it too narrow or closed, since the structure was relaxed without one, which can move the bonds that set it.", "The undoped values hang on the overlap, and the coefficient above all on the assumption that electrons and holes have the same relaxation time.", "A null Seebeck coefficient at one doping is where the Fermi level would lie over 0.5 eV beyond the overlap, which wasn't calculated.", "The highest power factor is sought among the dopings of 10¹⁷ to 10²¹ per cm³ that give the coefficient the carriers' own sign, and leave the Fermi level within 0.5 eV of the overlap. At 300, 600 and 900 K its coefficient is under 100 μV/K in size, so the carriers' own conduction of heat would leave a poor thermoelectric."]}, "run_times": {"this_property": ["r²SCAN+SOC single point with band energies, 3 runs (8 atoms, 500 k-points): from 18 s (bands at 30 k-points) to 25 s (bands at 96 k-points) on 16 vCPUs (AMD EPYC), summing to 63 s.", "BoltzTraP2, band interpolation and Boltzmann transport (8 atoms, 8 bands, 138 irreducible k-points): 9 s on 4 vCPUs (Intel Xeon).", "BoltzTraP2, band interpolation and search for valleys (8 atoms, 8 bands, 138 irreducible k-points): 4 s on 4 vCPUs (Intel Xeon).", "Together these used 18 vCPU-minutes."]}}